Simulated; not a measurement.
{"formula": "K2LiCu2Cl6", "space_group": "C2/m", "property": "orbital make-up of the electronic states", "method": {"name": "r²SCAN+U+rVV10 (U = 3 eV on Cu), with Löwdin's projections of the states", "program": "our DFT code", "known_error": "In our tests on eleven compounds of Cr to Ni, VASP's U, which acts on other orbitals than our DFT code's, gave the d states 1 to 9 points more of the valence edge, in one made the lowest empty state another band's, and moved the d states' centre up by up to 0.4 eV and the anion's p down by up to 0.6 in the five where those were compared, while another choice of orbitals often changes a share by 10 to 60% of itself."}, "notes": ["Our DFT code projects the states on free atoms' orbitals, made orthogonal by Löwdin's method, and our own script averages over energy, so counts and shares are approximate.", "A shell's centre is the mean energy of the middle 80% of its filled states, over all its element's atoms, and its marks are the means around their 10% and 90% points. Its count includes its share of the bonds, so a formally empty shell has one too.", "Energies are from the Fermi level, and states are counted down to −12 eV, or −17 for K 3p and Cl 3p. A shell may have gaps between its marks, so its centre is a mean and needn't be a level. Weight in a distant band can pull a mark far out, and the centre too.", "The U lowers the filled states of the shell that it acts on and raises the empty ones, so these figures depend on its size.", "Densities of states are of both spins, and are converged to about 5%, except beside narrow peaks and in dips. Those at the Fermi level are averaged over about 0.1 eV, so beside a steep edge they take in its tail.", "The empty d shell of K isn't projected on, though those of Ca, Sr and Ba are. So the other atoms' figures take in part of that weight, and can read up to about a fifth higher than they would beside one of those three.", "The rest of the states lies in shells that aren't named, such as most elements' outer s, or in no orbital, as between the atoms. Most metals' empty p shells aren't projected on, so their neighbours' counts and shares take in part of that weight.", "The remaining notes are on the crystal's structure and ground state.", "r²SCAN+U+rVV10 can choose the wrong magnetic order, or give one to a crystal that really has none."], "caution": "The crystal's structure or ground state is in some doubt; see the notes after the results.", "structure": {"cell": {"a": 12.447, "b": 6.816, "c": 7.157, "beta": 119.2}, "sites": [["K", "4i", 0.226, 0, 0.6991], ["Li", "2a", 0, 0, 0], ["Cu", "4i", 0.438, 0, 0.2706], ["Cl", "4i", 0.2396, 0, 0.144], ["Cl", "8j", 0.0515, 0.2448, 0.2951]], "relaxed_in": "r²SCAN+U+rVV10 (U = 3 eV on Cu)", "starting_structure": "a calculated one from the Alexandria database"}, "values": {"filled_shells": {"K 3p": {"electrons_per_atom": 6.0, "centre_eV": -12.61, "lower_mark_eV": -12.7, "upper_mark_eV": -12.6}, "Cu 3d": {"electrons_per_atom": 9.6, "centre_eV": -2.85, "lower_mark_eV": -4.4, "upper_mark_eV": -1.2}, "Cl 3p": {"electrons_per_atom": 5.7, "centre_eV": -2.68, "lower_mark_eV": -4.5, "upper_mark_eV": -1.2}}, "states_at_the_fermi_level_per_eV_per_atom": 0.37, "mean_states_per_eV_per_atom_in_ranges_from_the_fermi_level": {"−1.5 to 0 eV": 0.59, "−0.3 to 0 eV": 0.3, "0 to 0.3 eV": 0.3, "0 to 1.5 eV": 0.061}, "shares_at_the_fermi_level_percent": {"Cu 3d": 56, "Cl 3p": 41, "the rest": 3}, "states_at_the_fermi_level_per_eV_per_atom_of_its_element": {"Cu 3d": 1.14, "Cl 3p": 0.28}}, "ground_state": {"method": "r²SCAN+U+rVV10", "program": "our DFT code", "energy_above_hull_meV_per_atom": 73, "magnetic_order": "ferromagnetic", "kind_of_order_is_decided_in_this_method": false}, "notes_on_the_results": {"notes": ["Within 1.5 eV of the Fermi level the density of states, per eV and atom and averaged over about 0.1 eV, is highest (1.77) at the lower end of that range. Within 1.5 eV of the Fermi level it is lowest (0.000) at the upper end of that range.", "The remaining notes are on the crystal's structure and ground state.", "The magnetic order is undecided, since the lowest states are too close to rank with confidence.", "The electrons with a U may settle in several states, and this is the lowest that a search found in this cell.", "The ground state's Fermi level lies about 0.2 eV above a gap of about 0.4 eV, with 1 electron between them for every 11 atoms, and about 0.3 eV below a gap of about 3.5 eV, with 1 hole between them for every 11 atoms.", "The crystal comes out as a metal with its U, which suits insulators: a U favours moments, and an order of charges or orbitals that would open a gap can be missed."]}, "run_times": {"this_property": ["Our DFT code, r²SCAN+U+rVV10 single point with density of states (11 atoms, 294 k-points, 1,584-point k-mesh for the density of states, spin-polarised): 2.4 min on 16 vCPUs (Intel Xeon)."]}}